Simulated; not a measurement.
{"formula": "AlAs", "space_group": "F-43m", "property": "a dopant's or impurity's charge states, levels and formation energy", "of": {"defect": "C on Al's site"}, "series": ["Guests on Al's site in AlAs (F-43m)", "C on Al's site in different crystals"], "results": {"r²SCAN": {"method": {"name": "r²SCAN supercell at one k-point, searched from several starting structures in PBEsol, corrected for its size, and set against HSE06's band edges, with the energies of the states that are stable or nearly so from a larger supercell of 128 atoms", "program": "VASP 6.6.1 for the supercells and the alignment of the band edges, and our DFT code for the host's permittivities, gap in HSE06 and competing phases, with our own scripts for the search, the relaxations and the size correction", "known_error": "As it's run here, 16 levels of single donors were 0.12 eV from measured ones on average, or 39% of their mean depth. It gave no value for 4 more, which may be the harder ones. The tests of the method as it's run here weren't blind: the calculation, and our rules for which values count, were refined after results on those cases had been seen, though nothing was fitted to them. With earlier builds and no larger supercell, a blind test missed our pass mark on 20 donors, whose depths were 0.15 eV from measured ones on average (75% of the mean depth). Formation energies were checked only for 8 interstitial 3d metals in Si, and were 0.43 eV (16%) from measured ones on average, and mostly too low.", "formation_energies": "They are VASP's, all raised by 0.01 eV, which is our DFT code's difference from it on single points at a charge of +1, each with its own elements. That is because VASP's PAW files here are lighter."}, "values": {"host_band_gap_in_HSE06_eV": 2.09, "stable_charges": [1, 0, -1], "transition_levels": [{"charges": "+1/0", "above_valence_band_eV": 1.25, "below_conduction_band_eV": 0.84}, {"charges": "0/-1", "above_valence_band_eV": 1.7, "below_conduction_band_eV": 0.39}], "formation_energy_with_fermi_level_at_valence_band_top_eV": {"+1": 3.2, "0": 4.45, "-1": 6.16, "-2": 8.76}, "formation_energy_with_fermi_level_in_mid_gap_eV": 4.25, "growth_for_these_energies": {"favours_the_defect": "most", "chemical_potentials_from_elements_at_0_K_eV": {"C": 0.0, "Al": -1.25}, "in_equilibrium_with": ["elemental As", "elemental C"]}, "unpaired_electrons": {"+1": 0, "0": 1, "-1": 0}}, "bader_charges": {"method": "Bader's partition of r²SCAN's density in our DFT code, on VASP's structures and spins, in units of e. They are usually much smaller than formal charges.", "by_the_cell's_charge": {"+1": {"guest": -0.76, "atom_that_it_replaces": 2.11, "nearest_neighbours": [{"element": "As", "count": 4, "mean_charge": -1.17, "in_the_perfect_crystal": -2.11}]}, "0": {"guest": -0.68, "atom_that_it_replaces": 2.11, "nearest_neighbours": [{"element": "As", "count": 4, "mean_charge": -1.32, "in_the_perfect_crystal": -2.11}]}, "−1": {"guest": -0.57, "atom_that_it_replaces": 2.11, "nearest_neighbours": [{"element": "As", "count": 4, "mean_charge": -1.51, "in_the_perfect_crystal": -2.11}]}}}, "second_code": {"method": "Our DFT code repeated the stable states in r²SCAN as single points on VASP's structures and spins, with its own PAW files and its own energies of the elements. It then searched each for a lower electronic state, with the spin free and the atoms held. The structures, the band edges, any change in a larger supercell and any hydrogen-like estimate are taken from the first calculation, so those aren't checked.", "levels_above_valence_band": {"(+1/0)": {"VASP_eV": 1.25, "dft_eV": 1.26, "difference_as_percent_of_the_gap": 0.3}, "(0/−1)": {"VASP_eV": 1.7, "dft_eV": 1.71, "difference_as_percent_of_the_gap": 0.3}}, "formation_energy_from_the_elements_in_mid_gap": {"VASP_eV": 5.48, "dft_eV": 5.5, "difference_as_percent": 0.3}, "search_by_charge": {"+1": "It found no state more than 0.05 eV lower.", "0": "It found no state more than 0.05 eV lower.", "−1": "It found no state more than 0.05 eV lower."}}, "g0w0": {"method": "Our DFT code ran G₀W₀ from r²SCAN, without spin–orbit coupling, on the host's own cell, with a k-mesh of 4×4×4, and on the defect's closed shells, with the supercell's 54 sites and one k-point. A closed shell's quasiparticle gives the level with the atoms held, and our own code corrects that for the cell's size, taking its charge as a point. VASP's energy of the relaxation that follows is added where an electron leaves, and subtracted where one arrives. A level that takes several electrons at once is the mean of its steps. These levels weren't converged in the cell's size or checked against measurements, and a d or f level can depend strongly on the functional from which G₀W₀ starts.", "host's_gap_eV": 2.4, "levels": {"(+1/0)": {"r²SCAN's_level_as_percent_of_HSE06's_gap": 60, "G₀W₀'s_level_above_its_valence_band_eV": 1.47, "as_percent_of_its_gap": 61, "steps": [{"from_charge": 1, "to_charge": 0, "G₀W₀'s_level_with_the_atoms_held_eV": 1.53, "r²SCAN's_relaxation_energy_eV": 0.24, "change_in_a_larger_supercell_eV": 0.18}]}, "(0/−1)": {"r²SCAN's_level_as_percent_of_HSE06's_gap": 82, "G₀W₀'s_level_above_its_valence_band_eV": 1.91, "as_percent_of_its_gap": 80, "steps": [{"from_charge": -1, "to_charge": 0, "G₀W₀'s_level_with_the_atoms_held_eV": 1.64, "r²SCAN's_relaxation_energy_eV": 0.16, "change_in_a_larger_supercell_eV": 0.11}]}}}}, "HSE06": {"method": {"name": "HSE06 supercell at one k-point, with the atoms relaxed from where r²SCAN left them after a search in PBEsol, and corrected for its size, with r²SCAN's changes of energy in a larger supercell of 128 atoms", "program": "Our DFT code, after the semilocal runs in VASP 6.6.1, with our own scripts for the search, the relaxations and the size correction", "known_error": "As it's run here, 19 levels of single donors were 0.10 eV from measured ones on average, or 32% of their mean depth. It gave no value for 1 more, which may be the harder ones. The tests of the method as it's run here weren't blind: the calculation, and our rules for which values count, were refined after results on those cases had been seen, though nothing was fitted to them. With an earlier build of VASP, no larger supercell and the atoms held, a blind test missed our pass mark on 20 donors, whose depths were 0.13 eV from measured ones on average (59% of the mean depth)."}, "values": {"host_band_gap_eV": 2.09, "stable_charges": [1, 0, -1], "transition_levels": [{"charges": "+1/0", "above_valence_band_eV": 1.35, "below_conduction_band_eV": 0.74}, {"charges": "0/-1", "above_valence_band_eV": 1.77, "below_conduction_band_eV": 0.32}]}}, "DD-RSH-CAM": {"method": {"name": "DD-RSH-CAM supercell at one k-point, with the atoms relaxed from where r²SCAN left them after a search in PBEsol, and corrected for its size, with r²SCAN's changes of energy in a larger supercell of 128 atoms", "program": "Our DFT code, after the semilocal runs in VASP 6.6.1, with our own scripts for the search, the relaxations and the size correction", "known_error": "As it's run here, 20 levels of single donors were 0.15 eV from measured ones on average, or 50% of their mean depth, and mostly too deep. The tests of the method as it's run here weren't blind: the calculation, and our rules for which values count, were refined after results on those cases had been seen, though nothing was fitted to them. With an earlier build of VASP, no larger supercell and the atoms held, a blind test missed our pass mark on 17 donors, whose depths were 0.19 eV from measured ones on average (79% of the mean depth)."}, "values": {"host_band_gap_eV": 2.23, "stable_charges": [1, 0, -1], "transition_levels": [{"charges": "+1/0", "above_valence_band_eV": 1.37, "below_conduction_band_eV": 0.86}, {"charges": "0/-1", "above_valence_band_eV": 1.79, "below_conduction_band_eV": 0.44}]}}}, "formation_energy_from_the_elements_in_mid_gap": {"about": "The guest comes from its element at 0 K, and any atom that it replaces returns to its own, so no compound limits their chemical potentials. The Fermi level is in the middle of HSE06's gap, and each method has its own lowest charge there. The elements have r²SCAN's structures and magnetic orders in each method, but for weak moments and moves worth under 0.05 eV, and any change that r²SCAN found in a larger supercell is added in each. Unless it's noted otherwise, the r²SCAN and rev-vdW-DF2 values are VASP's, shifted by our DFT code's difference from it on single points in r²SCAN. The HSE06 value comes from the same code and supercells as its levels, with no dispersion forces. The rev-vdW-DF2 value comes from single points in VASP on r²SCAN's structures and spins, at each charge within 0.5 eV of the lowest in r²SCAN. HSE06's and rev-vdW-DF2's formation energies haven't been checked against measurements.", "r²SCAN": {"program": "VASP, shifted towards our DFT code", "charge": 1, "energy_eV": 5.5}, "HSE06": {"program": "our DFT code", "charge": 1, "energy_eV": 5.51, "by_charge_with_fermi_level_at_valence_band_top_eV": {"+1": 4.46, "0": 5.81, "−1": 7.58}}, "rev-vdW-DF2": {"program": "VASP, shifted towards our DFT code", "charge": 1, "energy_eV": 4.84}, "agreement": {"on_the_sign": "they agree", "spread_eV": 0.67, "spread_as_percent_of_the_mean_size": 13}}, "explaining_quantities": {"about": "These are for the first supercell, and the charges that came out stable, except those whose energy is only an estimate. Each functional relaxes from the last one's structure, and stops once it's predicted to gain under 8 meV more (16 in r²SCAN, after its first step), so distances may be a few hundredths of an Å off its own minimum, or still the last one's. One k-point can split bonds that should be equal, by as much as 6% for a soft centre in a narrow gap, and so a splitting of that size doesn't show a real distortion. A guest's move off its site may be false too. Orbitals are Kohn–Sham ones at the supercell's one k-point, which misses the band edges, and count from that functional's own valence-band top with no correction for the cell's charge, so they aren't transition levels. The nearest atoms needn't all be bonded.", "host_band_edges_on_r²SCAN's_structure_with_the_mean_potentials_aligned": {"r²SCAN": {"valence_band_top_eV": 0.0, "conduction_band_bottom_eV": 1.81}, "HSE06": {"valence_band_top_eV": -0.24, "conduction_band_bottom_eV": 1.85}}, "host_static_permittivity_in_r²SCAN_principal_values": [10.2, 10.2, 10.2], "r²SCAN": {"moments_and_shares": "within VASP's atomic spheres", "nearest_atoms_of_the_replaced_atom_Å": {"As": [2.46, 2.46, 2.46, 2.46]}, "by_charge": {"+1": {"nearest_atoms_Å": {"As": [2.13, 2.13, 2.14, 2.14]}, "guest_off_its_site_Å": 0.01, "largest_move_of_a_host_atom_Å": 0.33, "the_cell's_moment_μB": 0, "highest_filled_orbital": {"eV": -0.1, "percent_on_the_guest": 1}, "lowest_empty_orbital": {"eV": 1.12, "percent_on_the_guest": 27}}, "0": {"nearest_atoms_Å": {"As": [2.14, 2.15, 2.18, 2.19]}, "guest_off_its_site_Å": 0.0, "largest_move_of_a_host_atom_Å": 0.32, "the_cell's_moment_μB": 1, "moment_on_the_guest_μB": 0.16, "highest_filled_orbital": {"eV": 0.94, "percent_on_the_guest": 27}, "lowest_empty_orbital": {"eV": 1.34, "percent_on_the_guest": 27}}, "-1": {"nearest_atoms_Å": {"As": [2.19, 2.19, 2.27, 2.27]}, "guest_off_its_site_Å": 0.02, "largest_move_of_a_host_atom_Å": 0.29, "the_cell's_moment_μB": 0, "highest_filled_orbital": {"eV": 1.15, "percent_on_the_guest": 27}, "lowest_empty_orbital": {"eV": 2.3, "percent_on_the_guest": 17}}}}, "HSE06": {"moments_and_shares": "Hirshfeld's and Voronoi's, in our DFT code", "nearest_atoms_of_the_replaced_atom_Å": {"As": [2.46, 2.46, 2.46, 2.46]}, "by_charge": {"+1": {"nearest_atoms_Å": {"As": [2.12, 2.12, 2.13, 2.13]}, "guest_off_its_site_Å": 0.02, "largest_move_of_a_host_atom_Å": 0.34, "the_cell's_moment_μB": 0, "highest_filled_orbital": {"eV": -0.16, "percent_on_the_guest": 1}, "lowest_empty_orbital": {"eV": 1.56, "percent_on_the_guest": 14}}, "0": {"nearest_atoms_Å": {"As": [2.14, 2.14, 2.18, 2.19]}, "guest_off_its_site_Å": 0.01, "largest_move_of_a_host_atom_Å": 0.32, "the_cell's_moment_μB": 1, "moment_on_the_guest_μB": 0.16, "highest_filled_orbital": {"eV": 1.03, "percent_on_the_guest": 15}, "lowest_empty_orbital": {"eV": 1.74, "percent_on_the_guest": 15}}, "-1": {"nearest_atoms_Å": {"As": [2.18, 2.18, 2.25, 2.25]}, "guest_off_its_site_Å": 0.03, "largest_move_of_a_host_atom_Å": 0.3, "the_cell's_moment_μB": 0, "highest_filled_orbital": {"eV": 1.22, "percent_on_the_guest": 15}, "lowest_empty_orbital": {"eV": 2.62, "percent_on_the_guest": 7}}}}, "DD-RSH-CAM": {"moments_and_shares": "Hirshfeld's and Voronoi's, in our DFT code", "nearest_atoms_of_the_replaced_atom_Å": {"As": [2.46, 2.46, 2.46, 2.46]}, "by_charge": {"+1": {"nearest_atoms_Å": {"As": [2.12, 2.12, 2.13, 2.13]}, "guest_off_its_site_Å": 0.02, "largest_move_of_a_host_atom_Å": 0.34, "the_cell's_moment_μB": 0, "highest_filled_orbital": {"eV": -0.16, "percent_on_the_guest": 1}, "lowest_empty_orbital": {"eV": 1.67, "percent_on_the_guest": 14}}, "0": {"nearest_atoms_Å": {"As": [2.14, 2.14, 2.18, 2.19]}, "guest_off_its_site_Å": 0.01, "largest_move_of_a_host_atom_Å": 0.33, "the_cell's_moment_μB": 1, "moment_on_the_guest_μB": 0.17, "highest_filled_orbital": {"eV": 0.95, "percent_on_the_guest": 14}, "lowest_empty_orbital": {"eV": 1.85, "percent_on_the_guest": 14}}, "-1": {"nearest_atoms_Å": {"As": [2.18, 2.18, 2.25, 2.25]}, "guest_off_its_site_Å": 0.03, "largest_move_of_a_host_atom_Å": 0.31, "the_cell's_moment_μB": 0, "highest_filled_orbital": {"eV": 1.15, "percent_on_the_guest": 14}, "lowest_empty_orbital": {"eV": 2.77, "percent_on_the_guest": 7}}}}}, "structure": {"host": {"relaxed_in": "r²SCAN", "relaxed_by": "our DFT code", "cell": {"a": 5.679}, "sites": [["Al", "4a", 0, 0, 0], ["As", "4c", 0.25, 0.25, 0.25]], "starting_structure": "a measured one from the Crystallography Open Database"}, "defect_in_r²SCAN": {"supercell_vectors_Å": [[-8.518, 0.0, 8.518], [0.0, 8.518, 8.518], [-8.518, 8.518, 0.0]], "the_16_nearest_atoms_from_the_guest_by_charge_Å": {"+1": [["As", 1.24, -1.22, -1.23], ["As", -1.23, -1.22, 1.23], ["As", 1.24, 1.24, 1.23], ["As", -1.23, 1.24, -1.23], ["Al", -2.8, 0.06, 2.8], ["Al", -2.8, -2.8, -0.05], ["Al", -2.8, 2.81, 0.05], ["Al", -0.05, 2.81, 2.8], ["Al", -0.04, -2.8, -2.81], ["Al", 0.05, -2.8, 2.81], ["Al", 2.81, -2.8, 0.04], ["Al", -2.8, -0.04, -2.81], ["Al", 2.81, 0.05, -2.81], ["Al", 2.81, 2.81, -0.05], ["Al", 0.05, 2.81, -2.81], ["Al", 2.81, -0.03, 2.81]], "0": [["As", -1.23, 1.25, -1.23], ["As", 1.23, 1.26, 1.23], ["As", 1.27, -1.23, -1.28], ["As", -1.29, -1.24, 1.27], ["Al", 2.79, -0.02, 2.79], ["Al", -2.79, -0.03, -2.79], ["Al", 0.03, 2.79, -2.79], ["Al", -2.8, 2.79, 0.04], ["Al", -0.03, 2.79, 2.79], ["Al", 2.79, 2.79, -0.03], ["Al", 2.79, -2.8, 0.0], ["Al", -0.01, -2.8, 2.8], ["Al", 0.0, -2.8, -2.8], ["Al", -2.81, -2.8, 0.0], ["Al", 2.8, 0.0, -2.81], ["Al", -2.81, -0.01, 2.81]], "-1": [["As", 1.24, 1.32, 1.24], ["As", -1.25, 1.3, -1.25], ["As", 1.32, -1.26, -1.34], ["As", -1.35, -1.26, 1.32], ["Al", 2.76, 0.02, 2.77], ["Al", -2.79, 0.01, -2.78], ["Al", 2.79, -2.78, -0.06], ["Al", -0.06, -2.78, 2.79], ["Al", 2.77, 2.8, -0.01], ["Al", -0.01, 2.8, 2.78], ["Al", 0.0, 2.79, -2.79], ["Al", -2.8, 2.79, 0.0], ["Al", 0.04, -2.78, -2.81], ["Al", -2.82, -2.78, 0.04], ["Al", 2.8, -0.03, -2.82], ["Al", -2.83, -0.03, 2.8]]}}}, "notes": {"on all the methods": ["Charges from +1 to −3 were calculated, in a supercell of 54 atoms whose images lie 12.0 Å apart. There, at one mean-value k-point, away from Γ, VASP relaxed 35 defect structures with PBEsol, and then, with r²SCAN, the best at each charge that the defect held. A relaxation stops, often at its first step in the second functional, once it is predicted to gain under 4 meV more in the first or 8 meV in the second (16 after its first step), and that gain is counted. One that runs out of steps may have up to 50 meV left. The size correction (after Kumagai and Oba) uses a static permittivity of 10.3. Of the structures in PBEsol, 12 began from random distortions, at charges of +1, 0 and −1. Where PBEsol left other forms near the best there, the lowest few were relaxed in r²SCAN too. Last, four in PBEsol began from the best structure of a nearby charge. That stage found no clearly lower state that is counted.", "Only the nearest neighbours are listed, so longer bonds may be left out.", "Every value leaves out spin–orbit coupling, which in r²SCAN narrows the host's gap by 0.09 eV (5%).", "The host was relaxed with its symmetry kept. On a coarser k-mesh that both codes took, VASP's gap with the supercell's PAW files differs from our DFT code's in HSE06 by +0.011 eV (+0.5%), and in DD-RSH-CAM by +0.055 eV (+2.5%). The conduction-band bottom is set by our DFT code's gap, so depths below it from VASP's cells would change by as much against VASP's own.", "DD-RSH-CAM's share of exact exchange comes from the electronic permittivity in r²SCAN, and wasn't made self-consistent. Fitted to the screening in the random-phase approximation on r²SCAN's bands, its inverse range is 1.19 Å⁻¹.", "The search can still miss a lower structure. In 91 settled defects of a random sample, twelve further random starting structures at each charge that they held lowered the least energy at some Fermi level by over 0.1 eV in 11, in r²SCAN's first supercell. The median of those falls was 0.4 eV (17% of the gap), and the largest 1.9 eV. Counting unstable charges too, 27 of 424 states fell by over 0.1 eV. This record's values include no such further random structures.", "To scale any error here, 0.1 eV is 4.8% of this crystal's gap in HSE06. The tests and other runs of ours that the methods' notes cite mostly used earlier builds of the programs."], "on r²SCAN": ["Aligned by the mean electrostatic potential, HSE06's valence-band top lies 0.24 eV below r²SCAN's, and its conduction-band bottom 0.05 eV above r²SCAN's, whose gap is 1.81 eV with the supercell's settings. Unless it is said below, a deep level stays put while those edges move, so its depth changes by that edge's shift.", "With r²SCAN, VASP also relaxed the states that are stable or nearly so in a larger supercell, of 128 atoms whose images lie 16.1 Å apart, and corrected them likewise. That changed their energies by −0.20 eV at +1, −0.02 eV at 0 and +0.09 eV at −1. The results include those changes, while the structures and the relaxation that follows a capture are the first cell's. Any other charge takes the change of the nearest one that was repeated. Counting from the valence-band top, the first cell alone gave (+1/0) at 1.07 eV; (0/−1) at 1.59 eV. A still larger cell might move (+1/0), (0/−1) and the formation energy by up to as much again, either way.", "At a charge of +1, it has 4 As at 2.13 Å, where Al had 4 As at 2.46 Å. At a charge of 0, with one unpaired electron and 37% of the atoms' spin on one C, it has 4 As at 2.14 to 2.19 Å, where Al had 4 As at 2.46 Å. At a charge of −1, it has 4 As at 2.19 to 2.27 Å, where Al had 4 As at 2.46 Å.", "The atoms then move, by 1.3 amu^½ Å in mass-weighted distance, and give 0.15 eV to phonons, so the emission peaks at 1.10 eV. Of that relaxation, 0.04 eV is the correction for the cell's size, mostly for the ions' polarisation beyond it. The motion and its forces are only those within the cell. By the forces that set off that motion, the phonons' mean energy is 38 meV, and so the Huang–Rhys factor is 3.9. That makes the band 0.18 eV wide at half its height in the cold, and 0.22 eV at 300 K. The two states' parabolas cross 2.0 eV up, which is the classical barrier to capture without light. Any error in HSE06's gap passes into these energies. Stiff modes rule the phonons' mean energy, so the Huang–Rhys factor is a lower bound. In our tests of an earlier version of this method in GaN, emission peaks were 0.15 to 0.9 eV too low, or 4 to 26% of its gap.", "With the Fermi level at the valence-band top, the formation energy is 11.55 eV at a charge of −3. By these runs that charge is never stable, and in a larger cell the defect may not keep it.", "The chemical potentials rest on energies at 0 K in r²SCAN, by our DFT code, of the elements, the host and any competing phases, each relaxed within its symmetry and searched for lower magnetic states in small cells. Those phases were picked from lists of known and predicted crystals by earlier calculations and learned potentials' estimates, so one may have been missed. Unmeasured cells that seem to be only the host with a little of the guest weren't counted."], "on HSE06": ["Our DFT code then relaxed the perfect cell and five of the defect's structures in HSE06, on the same lattice. The perfect cell's atoms hardly moved. The valence-band top is the perfect cell's highest level, moved by HSE06's step from its k-point to the true top, and the gap of 2.1 eV is HSE06's by our DFT code.", "At each structure's end our DFT code searched for a lower electronic state, with the net spin free. The atoms were held in that search, so it can miss a state that is lower only once they have moved. For the states that count it found none more than 0.03 eV lower.", "With r²SCAN, VASP also relaxed the states that are stable or nearly so in a larger supercell, of 128 atoms whose images lie 16.1 Å apart, and corrected them likewise. That changed their energies by −0.20 eV at +1, −0.02 eV at 0 and +0.09 eV at −1. HSE06 wasn't run in that cell, and its energies at those charges are given the same changes. A still larger cell might move a level by up to as much again, either way. Any other charge takes the change of the nearest one that was repeated.", "At a charge of +1, it has 4 As at 2.13 Å, where Al had 4 As at 2.46 Å. At a charge of 0, with one unpaired electron and 48% of the atoms' spin on one C and three As, it has 4 As at 2.14 to 2.19 Å, where Al had 4 As at 2.46 Å. At a charge of −1, it has 4 As at 2.18 to 2.25 Å, where Al had 4 As at 2.46 Å.", "The defect's own relaxation in HSE06 gained 0.01 eV at +1, 0.00 eV at 0, 0.01 eV at −1, 0.03 eV at −2 and 0.27 eV at −3.", "Of that relaxation, 0.04 eV is the correction for the cell's size, mostly for the ions' polarisation beyond it. The motion and its forces are only those within the cell. By the forces that set off that motion, the phonons' mean energy is 38 meV, and so the Huang–Rhys factor is 5.7. That makes the band 0.21 eV wide at half its height in the cold, and 0.27 eV at 300 K. The two states' parabolas cross 1.5 eV up, which is the classical barrier to capture without light. Any error in HSE06's gap passes into these energies. Stiff modes rule the phonons' mean energy, so the Huang–Rhys factor is a lower bound. This hybrid's light, as it's calculated here, wasn't checked against measurement."], "on DD-RSH-CAM": ["Our DFT code then relaxed the perfect cell and five of the defect's structures in DD-RSH-CAM, on the same lattice. The perfect cell's atoms hardly moved. The valence-band top is the perfect cell's highest level, moved by DD-RSH-CAM's step from its k-point to the true top, and the gap of 2.2 eV is DD-RSH-CAM's by our DFT code. DD-RSH-CAM's share of exact exchange falls from 100% at short range to 12% at long range, which is the inverse of the crystal's electronic permittivity, and is half way between at 0.4 Å.", "At each structure's end our DFT code searched for a lower electronic state, with the net spin free. The atoms were held in that search, so it can miss a state that is lower only once they have moved. For the states that count it found none more than 0.03 eV lower.", "With r²SCAN, VASP also relaxed the states that are stable or nearly so in a larger supercell, of 128 atoms whose images lie 16.1 Å apart, and corrected them likewise. That changed their energies by −0.20 eV at +1, −0.02 eV at 0 and +0.09 eV at −1. DD-RSH-CAM wasn't run in that cell, and its energies at those charges are given the same changes. A still larger cell might move a level by up to as much again, either way. Any other charge takes the change of the nearest one that was repeated.", "That puts (+1/0) 0.84 eV and (0/−1) 0.38 eV below HSE06's conduction-band bottom.", "At a charge of +1, it has 4 As at 2.13 Å, where Al had 4 As at 2.46 Å. At a charge of 0, with one unpaired electron and 48% of the atoms' spin on one C and three As, it has 4 As at 2.14 to 2.19 Å, where Al had 4 As at 2.46 Å. At a charge of −1, it has 4 As at 2.18 to 2.25 Å, where Al had 4 As at 2.46 Å.", "The defect's own relaxation in DD-RSH-CAM gained 0.01 eV at +1, 0.00 eV at 0, 0.02 eV at −1, 0.03 eV at −2 and 0.24 eV at −3.", "Of that relaxation, 0.04 eV is the correction for the cell's size, mostly for the ions' polarisation beyond it. The motion and its forces are only those within the cell. By the forces that set off that motion, the phonons' mean energy is 38 meV, and so the Huang–Rhys factor is 5.8. That makes the band 0.21 eV wide at half its height in the cold, and 0.27 eV at 300 K. The two states' parabolas cross 1.5 eV up, which is the classical barrier to capture without light. Any error in DD-RSH-CAM's gap passes into these energies. Stiff modes rule the phonons' mean energy, so the Huang–Rhys factor is a lower bound. This hybrid's light, as it's calculated here, wasn't checked against measurement."]}, "run_times": ["HSE06 single point, with a search for lower states, in our DFT code, 2 runs (54 atoms): 154 to 189 s each on 8 vCPUs (AMD EPYC, Intel Xeon).", "HSE06 relaxation, with a search for lower states, in our DFT code, 7 runs (54 atoms): 86 to 725 s each on 8 vCPUs (AMD EPYC, Intel Xeon).", "HSE06 band edges of the host in our DFT code (2 atoms): 9 s on 16 vCPUs (Intel Xeon).", "DD-RSH-CAM single point, with a search for lower states, in our DFT code, 2 runs (54 atoms): 197 to 300 s each on 8 vCPUs (AMD EPYC, Intel Xeon).", "DD-RSH-CAM relaxation, with a search for lower states, in our DFT code, 7 runs (54 atoms): 96 to 1,931 s each on 8 vCPUs (AMD EPYC, Intel Xeon).", "DD-RSH-CAM band edges of the host in our DFT code (2 atoms): 14 s on 16 vCPUs (Intel Xeon).", "HSE06 single point of a reference in our DFT code, 2 runs (1 to 4 atoms): 7 to 16 s each on 8 vCPUs (AMD EPYC).", "r²SCAN single point, with a search for lower states, in our DFT code, 4 runs (54 atoms): 31 to 105 s each on 8 vCPUs (AMD EPYC, Intel Xeon).", "r²SCAN single point of a reference in our DFT code, 2 runs (1 to 4 atoms): 2 to 4 s each on 8 vCPUs (AMD EPYC).", "G₀W₀ of the host in our DFT code (2 atoms): 13 s on 16 vCPUs (Intel Xeon).", "G₀W₀ of a doped supercell in our DFT code, 2 runs (54 atoms): 80 to 83 s each on 16 vCPUs (Intel Xeon)."]}